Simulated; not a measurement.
{"material": "Cr(110) on ZrC(110) (rock salt structure)", "family": "metal films on conducting carbides and nitrides", "design": {"metal": "Cr(110)", "substrate": "ZrC(110)"}, "interface": "Cr(110) on ZrC(110) (rock salt structure)", "metal_structure": "bcc", "model": "A clean film on a clean face, at 0 K. It is strained to a common cell with at least six of its atoms to a layer, and never to a smaller one or a multiple of that, even where the two lattices match, so it usually meets the face at many different sites. The work of adhesion is the work to part them, or twice the metal's surface energy if that is less. The contact angle follows from it by the Young–Dupré equation.", "method": "r²SCAN+rVV10 with PAW at 450 eV, in our DFT code. The learned potential PET-MAD searched for the face's reconstruction and the film's placing, and DFT relaxed the lowest that it found, with the ceramic's lower half held and the film's outer layers rigid. There is no dipole correction. The ceramic's surface energy is that of the lowest reconstruction that PET-MAD found in short searches of the face's smallest cell and of larger ones, by r²SCAN+rVV10 in our DFT code, with its own PAW datasets and a smooth cutoff centred on 390 eV. It was relaxed on the slab's top, and the underside's share was taken off, so that the value is for a slab with it on both faces. A longer search might lower it. Each material's crystal, the ceramic's surface energy, the metal's and an insulator's band edges were calculated once beforehand, and aren't among this design's timed runs. The crystals and edges are from our DFT code, and a surface energy whose method isn't given above is from our DFT code.", "check_against_measurements": {"summary": "The work of adhesion was compared with published wetting, mostly read at second hand (Samsonov 1980, Xiao 1996, Nicholas 1998, Frage 2002, and others). Nearly all is of liquid drops, whose works were divided by 0.78, the median ratio of the liquids' measured tensions to the calculated surface energies. Only six pairs on these crystals were scored, too few for a verdict. Changes between Ag, Cu, Co and Ni on TiN were 0.89 J/m² off, against 1.68 for predicting none. The one change of substrate was 2.7 J/m² off, against a single doubtful angle for Co on ZrN, so the least change is supported only for a change of metal. On TiN and TiC, Ag, Cu, Co and Sn came out 0.5 to 1.2 J/m² too high. Pairs that reacted in the laboratory or were disputed were left out, though some are allowed here, such as Co on TiC. The angle was not scored, and the height is unchecked. Those six are all on the rock salt structure. Two that were found later, Cu on Mo₂C and Ag on Ti₂SnC, were missed by 0.1 and 0.2 J/m². The second was calculated to wet fully, so its value is just twice silver's surface energy. The other structures are unchecked, as are films of Sb, Bi and compounds.", "properties": {"work of adhesion": {"bar": "missed, with an error in a change of 1.30 J/m² where at most 0.45 was allowed, on 4 independent changes where 8 were needed", "least_change_taken_as_resolved": "1.5 J/m²"}}}, "warnings": ["This method makes chromium far too magnetic, with 2.4 to 2.8 μB inside test films and a lattice constant of 2.945 Å in our DFT code, and 2.7 μB and 2.950 Å for the crystal in VASP, against a measured 0.62 μB and 2.884 Å (as quoted by Harris-Lee et al. 2021, arXiv:2103.02532). Held nonmagnetic, in cells of other strains, its surface energy was a quarter higher, and its work to part about 0.1 J/m² higher on three oxides and 1.0 higher on one nitride. So its values needn't be real chromium's.", "The pair was screened for reactions by a potential with no spin, which can miss this metal's."], "caution": "Some of these results are doubtful; see the notes after them.", "work_of_adhesion_J_per_m2": null, "work_to_part_J_per_m2": null, "work_to_part_before_sides_relax_J_per_m2": null, "work_to_part_by_PET_MAD_J_per_m2": null, "given_back_as_sides_relax_J_per_m2": null, "contact_angle_degrees": null, "metal_surface_energy_J_per_m2": 3.13, "ceramic_surface_energy_mean_of_both_faces_J_per_m2": 3.29, "first_layer_above_highest_ceramic_atom_angstrom": 1.54, "first_layer_to_nearest_ceramic_atom": {"Cr–Zr": {"least_angstrom": 2.6, "mean_angstrom": 2.74, "film_atoms": 8, "film_atoms_near_the_least": 8, "near_means_within_angstrom": 0.35}, "Cr–C": {"least_angstrom": 2.12, "mean_angstrom": 2.21, "film_atoms": 8, "film_atoms_near_the_least": 8, "near_means_within_angstrom": 0.35}}, "in_the_top_angstrom_of_a_cell_of_the_bare_face": "1 C and 1 Zr, for the reconstruction under the film", "area_angstrom2": 46.9, "film_principal_strains": [-0.0221, -0.0221], "angle_as_laid_between_film_shortest_in_plane_bond_and_face_shortest_repeat_degrees": 0.0, "k_mesh": [5, 3, 1], "structure_relaxed_by_PET_MAD": {"cell_angstrom": [[3.326, 4.703, 0.0], [-6.651, 4.703, 0.0], [0.0, 0.0, 25.637]], "elements": ["Zr", "Zr", "Zr", "C", "C", "C", "Zr", "Zr", "Zr", "C", "C", "C", "Zr", "Zr", "Zr", "C", "C", "C", "Zr", "Zr", "Zr", "C", "C", "C", "Zr", "Zr", "Zr", "C", "C", "C", "Cr", "Cr", "Cr", "Cr", "Cr", "Cr", "Cr", "Cr", "Cr", "Cr", "Cr", "Cr", "Cr", "Cr", "Cr", "Cr", "Cr", "Cr", "Cr", "Cr", "Cr", "Cr", "Cr", "Cr", "Cr", "Cr", "Cr", "Cr", "Cr", "Cr", "Cr", "Cr"], "positions_angstrom": [[-1.66, 7.056, 5.546], [-4.986, 7.056, 5.546], [-1.66, 2.353, 5.546], [-1.664, 4.703, 5.5], [-4.989, 4.703, 5.5], [1.662, 4.703, 5.5], [-3.324, 4.704, 7.051], [-6.65, 4.704, 7.051], [0.001, 4.704, 7.051], [-3.324, 7.056, 7.003], [0.001, 2.353, 7.003], [-3.324, 2.353, 7.003], [-1.663, 7.054, 8.739], [1.663, 2.352, 8.739], [-1.663, 2.352, 8.739], [-1.663, 4.703, 8.739], [-4.988, 4.703, 8.739], [1.663, 4.703, 8.739], [-3.325, 4.703, 10.315], [-6.659, 4.694, 10.384], [0.006, 4.711, 10.384], [-3.335, 7.039, 10.37], [-0.002, 2.35, 10.425], [-3.321, 2.364, 10.369], [-1.666, 7.055, 11.858], [-4.96, 7.01, 11.891], [-1.699, 2.397, 11.889], [-1.597, 4.798, 12.565], [-5.078, 4.602, 12.568], [1.653, 4.704, 12.639], [-3.373, 8.328, 13.945], [-6.62, 10.479, 13.942], [-1.679, 10.499, 14.189], [-4.993, 13.012, 14.186], [-4.166, 10.543, 14.143], [-0.808, 8.25, 14.108], [-5.829, 8.266, 14.143], [-2.536, 5.855, 14.106], [-4.999, 9.403, 16.078], [-1.672, 7.052, 16.002], [-3.335, 11.754, 16.122], [-0.01, 9.403, 16.095], [-2.495, 9.399, 16.078], [-5.833, 11.732, 16.082], [-4.163, 7.074, 16.082], [-7.503, 9.406, 16.076], [-3.338, 8.225, 18.054], [-6.663, 10.577, 18.054], [-1.675, 10.577, 18.054], [-5.0, 12.928, 18.054], [-4.169, 10.577, 18.054], [-0.844, 8.225, 18.054], [-5.832, 8.225, 18.054], [-2.506, 5.874, 18.054], [-5.0, 9.401, 20.136], [-1.675, 7.05, 20.136], [-3.338, 11.753, 20.136], [-0.012, 9.401, 20.136], [-2.506, 9.401, 20.136], [-5.832, 11.753, 20.136], [-4.169, 7.05, 20.136], [-7.495, 9.401, 20.136]]}, "structure_relaxed_by_DFT": {"cell_angstrom": [[3.326, 4.703, 0.0], [-6.651, 4.703, 0.0], [0.0, 0.0, 25.637]], "elements": ["Zr", "Zr", "Zr", "C", "C", "C", "Zr", "Zr", "Zr", "C", "C", "C", "Zr", "Zr", "Zr", "C", "C", "C", "Zr", "Zr", "Zr", "C", "C", "C", "Zr", "Zr", "Zr", "C", "C", "C", "Cr", "Cr", "Cr", "Cr", "Cr", "Cr", "Cr", "Cr", "Cr", "Cr", "Cr", "Cr", "Cr", "Cr", "Cr", "Cr", "Cr", "Cr", "Cr", "Cr", "Cr", "Cr", "Cr", "Cr", "Cr", "Cr", "Cr", "Cr", "Cr", "Cr", "Cr", "Cr"], "positions_angstrom": [[-1.66, 7.056, 5.546], [-4.986, 7.056, 5.546], [-1.66, 2.353, 5.546], [-1.664, 4.703, 5.5], [-4.989, 4.703, 5.5], [1.662, 4.703, 5.5], [-3.324, 4.704, 7.051], [-6.65, 4.704, 7.051], [0.001, 4.704, 7.051], [-3.324, 7.056, 7.003], [0.001, 2.353, 7.003], [-3.324, 2.353, 7.003], [-1.663, 7.054, 8.739], [1.663, 2.352, 8.739], [-1.663, 2.352, 8.739], [-1.663, 4.703, 8.739], [-4.988, 4.703, 8.739], [1.663, 4.703, 8.739], [-3.325, 4.706, 10.332], [-6.662, 4.702, 10.381], [0.011, 4.708, 10.382], [-3.334, 7.039, 10.366], [0.0, 2.353, 10.404], [-3.318, 2.372, 10.367], [-1.664, 7.054, 11.824], [-4.977, 7.007, 11.867], [-1.674, 2.397, 11.868], [-1.618, 4.8, 12.44], [-5.037, 4.605, 12.441], [1.66, 4.702, 12.532], [-3.338, 8.339, 13.88], [-6.646, 10.471, 13.88], [-1.694, 10.522, 14.183], [-4.967, 12.992, 14.183], [-4.164, 10.568, 14.152], [-0.767, 8.243, 14.09], [-5.822, 8.241, 14.15], [-2.567, 5.865, 14.088], [-4.993, 9.405, 16.196], [-1.668, 7.053, 16.113], [-3.33, 11.756, 16.234], [-0.005, 9.405, 16.212], [-2.493, 9.399, 16.196], [-5.831, 11.744, 16.194], [-4.155, 7.065, 16.194], [-7.493, 9.41, 16.196], [-3.331, 8.229, 18.295], [-6.656, 10.58, 18.295], [-1.668, 10.58, 18.295], [-4.993, 12.932, 18.295], [-4.162, 10.58, 18.295], [-0.836, 8.229, 18.295], [-5.825, 8.229, 18.295], [-2.499, 5.878, 18.295], [-4.993, 9.405, 20.377], [-1.668, 7.053, 20.377], [-3.331, 11.756, 20.377], [-0.005, 9.405, 20.377], [-2.499, 9.405, 20.378], [-5.825, 11.756, 20.378], [-4.162, 7.053, 20.378], [-7.488, 9.405, 20.378]]}, "notes_on_the_results": {"warnings": ["The ceramic's top, from which the height is taken, is at its highest C, and 0.55 Å above the bare face's. Of the atoms in its outer 1 Å, 3 of 3 C have risen by 0.46 to 0.55 Å and 1 of 3 Zr has sunk by 0.11 Å. The rest have kept their heights within 0.1 Å.", "The film wasn't laid on the reconstruction whose surface energy is given, but on a costlier one. On the lower one its height, its structure and any barrier could differ a good deal."], "why_null": "Values of work_of_adhesion_J_per_m2, work_to_part_J_per_m2, work_to_part_before_sides_relax_J_per_m2, work_to_part_by_PET_MAD_J_per_m2, given_back_as_sides_relax_J_per_m2 and contact_angle_degrees that aren't known to be sound are left out."}, "run_times": ["search of a film's placings with PET-MAD (62 atoms): 63 s on 16 vCPUs (AMD EPYC).", "r²SCAN+rVV10 relaxation of a slab in our DFT code, 6 runs (30 to 62 atoms): 29 to 873 s each on 16 vCPUs (AMD EPYC, Intel Xeon)."]}